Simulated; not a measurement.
{"formula": "Cs4AuBr7", "space_group": "C2/m", "property": "electric field gradients and quadrupole couplings", "method": {"name": "r²SCAN+rVV10", "program": "dft", "known_error": "These runs use's own PAW data, which differ from the ground state's."}, "notes": ["The gradients are for atoms at rest. Vzz is the tensor's principal value of largest size. A coupling is the size of eQVzz/h, for the isotope's tabulated quadrupole moment Q (Stone, IAEA, INDC(NDS)-0833, 2021). A site's number counts its element's sites in the structure's order.", "Spin–orbit coupling is left out, which can move the gradients at and beside Au. In our tests it moved some heavy elements' by next to nothing, and Bi's in Bi₂Se₃ by over half."], "caution": "Some of these results are doubtful; see the notes after them.", "values": {"sites": {"Cs1": {"Vzz_1e21_V_per_m2": null}, "Cs2": {"Vzz_1e21_V_per_m2": 8.23, "asymmetry": 0.34, "isotope": "133Cs", "quadrupole_coupling_size_MHz": 0.683, "highest_NQR_line_MHz": 0.145}, "Au": {"Vzz_1e21_V_per_m2": -26.2, "asymmetry": 0.27, "Vzz_axis": "towards a neighbouring Br", "isotope": "197Au", "quadrupole_coupling_size_MHz": 347, "highest_NQR_line_MHz": 175}, "Br1": {"Vzz_1e21_V_per_m2": 50.0, "asymmetry": 0.15, "isotope": "79Br", "quadrupole_coupling_size_MHz": 373, "highest_NQR_line_MHz": 187}, "Br2": {"Vzz_1e21_V_per_m2": 42.1, "asymmetry": 0.16, "isotope": "79Br", "quadrupole_coupling_size_MHz": 314, "highest_NQR_line_MHz": 158}, "Br3": {"Vzz_1e21_V_per_m2": 61.4, "asymmetry": 0.05, "isotope": "79Br", "quadrupole_coupling_size_MHz": 458, "highest_NQR_line_MHz": 229}, "Br4": {"Vzz_1e21_V_per_m2": null}}}, "structure": {"cell": {"a": 18.124, "b": 5.518, "c": 11.53, "beta": 119.15}, "sites": [["Cs", "4i", 0.2813, 0, 0.7088], ["Cs", "4i", 0.4446, 0, 0.2608], ["Au", "2a", 0, 0, 0], ["Br", "2b", 0, 0.5, 0], ["Br", "4i", 0.0695, 0, 0.2425], ["Br", "4i", 0.2385, 0, 0.9918], ["Br", "4i", 0.3501, 0, 0.4612]], "relaxed_in": "r²SCAN+rVV10", "starting_structure": "a calculated one from the Alexandria database"}, "ground_state": {"method": "r²SCAN+rVV10", "program": "dft", "energy_above_hull_meV_per_atom": 83, "magnetic_order": "none"}, "notes_on_the_results": {"notes": ["In 10²¹ V/m², Vzz comes out as −2.03 (asymmetry 0.61) at Cs1 and −0.63 (asymmetry 0.02) at Br4. That isn't given as a value, since it changes much with the k-points.", "At Au, a coarser mesh of k-points changes the gradient by 17%.", "By Löwdin's projections in the DFT code, Au's d orbitals hold 9.56 electrons, and dxy + dx²−y² − (dxz + dyz)/2 − dz² is +0.23, with z along the axis of Vzz. These counts move charge from anions to cations, so they compare only between sites with like neighbours, and to about 0.03 electron. A positive imbalance makes Vzz more positive, but uneven p orbitals, which aren't counted, often outweigh it.", "The gradient at Au is less sure than the known error says. Those of linear gold(I) were 11 to 38% too small, and those of square-planar gold(III) up to 1.9 mm/s off, most of all where the measured one is near zero.", "At Cs2, Br1, Br2 and Br3, a coarser mesh of k-points may change the gradient by up to a quarter, or by 0.04 × 10²¹ V/m² where it is small.", "The remaining notes are on the crystal's structure and ground state.", "The ground state's bands, in r²SCAN+rVV10, touch or overlap only slightly, and that functional can close a real gap."]}, "run_times": {"this_property": ["r²SCAN+rVV10 single point with electric field gradients (12 atoms, 432 k-points): 63 s on 4 vCPUs (Intel Xeon).", "r²SCAN+rVV10 single point with electric field gradients on a coarser k-mesh as a check (12 atoms, 189 k-points): 86 s on 4 vCPUs (Intel Xeon).", "r²SCAN+rVV10 single point (12 atoms, 189 k-points): 27 s on 16 vCPUs (Intel Xeon).", "Together these used 17 vCPU-minutes."]}}